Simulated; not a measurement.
{"formula": "HfRh4In3", "space_group": "I4/mmm", "property": "Bader charges", "method": {"name": "r²SCAN, with Bader's analysis of the density", "program": "our DFT code", "known_error": "In our tests on over 100 crystals, our DFT code's and VASP's mean charges of an element differed by 0.01 e in the median, and by about 0.3 e at most, in perchlorates, where our DFT code's match a calculation with all the electrons."}, "notes": ["Sites are numbered by element in the order of the structure's list, and are given only where an element's atoms differ by 0.05 e or more.", "A Bader charge is not an oxidation state: in a salt it's usually smaller, and in an alloy it also counts how the atoms share the space.", "Our own script averages the atoms' charges, and gives any maximum of the density on a bond between two like atoms of a non-metal or metalloid to those atoms.", "Electrons between the atoms, as in an electride, count as an atom's unless the density has a maximum there.", "The values leave out spin–orbit coupling."], "structure": {"cell": {"a": 4.378, "c": 13.824}, "sites": [["Hf", "2a", 0, 0, 0], ["Rh", "8g", 0, 0.5, 0.1234], ["In", "2b", 0, 0, 0.5], ["In", "4e", 0, 0, 0.2506]], "relaxed_in": "r²SCAN", "starting_structure": "a calculated one from the Alexandria database"}, "values": {"mean_charges_e": {"Hf": 1.75, "Rh": -0.87, "In": 0.58}, "charges_of_unlike_sites_e": {"In1": 0.5, "In2": 0.62}, "mean_basin_volumes_Å3": {"Hf": 12.6, "Rh": 18.5, "In": 15.3}}, "ground_state": {"method": "r²SCAN", "program": "our DFT code", "energy_above_hull_meV_per_atom": 0, "magnetic_order": "none"}, "run_times": {"this_property": ["Our DFT code, r²SCAN single point with Bader charges (8 atoms, 800 k-points): 28 s on 4 vCPUs (AMD EPYC)."]}}